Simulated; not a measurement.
{"formula": "Hf3ZrN", "space_group": "Pm-3m", "property": "plasma frequency and Fermi velocity", "method": {"name": "r²SCAN", "program": "The DFT code and BoltzTraP2 26.3.1", "known_error": "In our tests on 28 metals, its plasma frequencies missed the measured ones by 13% in the median and were mostly too high, most of all in the magnets Fe and FeSn, at 1.7 and 2.6 times the measured."}, "notes": ["BoltzTraP2 interpolated the bands from 110 irreducible k-points. The sums over the Fermi surface are at 300 K, without spin–orbit coupling. The plasma frequency is Drude's, unscreened. All electrons are taken to have one mean free path λ, which isn't calculated. Correlations that make electrons heavier are left out."], "caution": "The crystal's structure or ground state is in some doubt; see the notes after the results.", "structure": {"cell": {"a": 4.508}, "sites": [["Hf", "3c", 0, 0.5, 0.5], ["Zr", "1a", 0, 0, 0], ["N", "1b", 0.5, 0.5, 0.5]], "relaxed_in": "r²SCAN", "starting_structure": "a calculated one from the Alexandria database"}, "values": {"plasma_frequency_eV": 4.3, "rms_fermi_velocity_1e5_m_per_s": 3.99, "resistivity_times_mean_free_path_1e-16_ohm_m2": 11.3}, "ground_state": {"method": "r²SCAN", "program": "dft", "energy_above_hull_meV_per_atom": 83, "magnetic_order": "none"}, "notes_on_the_results": {"notes": ["On their own k-mesh, these sums have 0.81 states per eV and atom at the Fermi level.", "The remaining notes are on the crystal's structure and ground state.", "Another structure of this formula, one from Alexandria in space group Cm, lies 45 meV per atom below the crystal."]}, "run_times": {"this_property": ["r²SCAN single point with band energies, 3 runs (5 atoms, 500 k-points): from 10 s (bands at 44 k-points) to 25 s (bands at 320 k-points) on 4 vCPUs (AMD EPYC), summing to 48 s.", "BoltzTraP2, band interpolation and Boltzmann transport, 2 runs (5 atoms, 4 bands): 7 s (44 irreducible k-points) and 7 s (110 irreducible k-points) on 4 vCPUs (Intel Xeon).", "Together these used 4.1 vCPU-minutes."]}}